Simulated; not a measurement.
{"formula": "Rb2NbBr4Cl2", "space_group": "I4/mmm", "property": "band gap", "method": {"name": "HSE06, without phonons or spin–orbit coupling", "program": "dft", "known_error": "In our one test on a magnet of a 4d or 5d metal HSE06's gap was about 2 eV wider than the measured one, and in 44 magnetic insulators of 3d metals it missed by 0.7 eV on average."}, "notes": ["Whether the gap is direct is judged in the zone of the magnetic cell, which is twice as large as the crystal's primitive cell and folds its bands.", "An atomic sphere holds only a third to three quarters of a 4d or 5d ion's spin.", "The remaining notes are on the crystal's structure and ground state.", "r²SCAN+rVV10 can choose the wrong magnetic order, or give one to a crystal that really has none."], "values": {"band_gap_eV": 1.62, "gap_type": "direct", "least_direct_gap_eV": 1.62, "sizes_of_the_largest_moments_within_atomic_spheres_μB": {"Nb": 0.62}}, "structure": {"cell": {"a": 7.587, "c": 9.614}, "sites": [["Rb", "4d", 0, 0.5, 0.25], ["Nb", "2a", 0, 0, 0], ["Br", "8h", 0.2432, 0.2432, 0], ["Cl", "4e", 0, 0, 0.2462]], "relaxed_in": "r²SCAN+rVV10", "starting_structure": "a calculated one from the Alexandria database"}, "ground_state": {"method": "r²SCAN+rVV10", "program": "dft", "energy_above_hull_meV_per_atom": 0, "band_gap_eV": 0.52, "magnetic_order": "antiferromagnetic"}, "run_times": {"this_property": ["HSE06 single point with band energies (18 atoms, 16 k-points, bands at 5 k-points, spin-polarised): 58 s on 16 vCPUs (Intel Xeon)."]}}